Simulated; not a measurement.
{"subject": "Diffusion of one Ag adatom on Fe(110)", "series": ["Adatoms on Fe(110), in which the adatom changes", "Ag adatoms on metals' bcc (110) faces, in which the substrate's metal changes"], "substrate": "The cell has Fe₆₄ and one adatom, in 9.91 × 9.91 Å at 109°, and is 21.6 Å high. It was cut from the bcc crystal (a = 2.861 Å in RPBE), with close-packed rows along x, and its lowest 32 atoms are held. In RPBE the slab's moments of over 0.3 μB are all parallel. The clean slab was relaxed in each semilocal method, also from one random shake, which found nothing lower by over 0.02 eV. No other reconstruction was tried, whatever the real face does.", "method": {"RPBE": "Plane-wave PAW in the DFT code, with a cutoff of 420 eV (the middle of a smooth one), 3 × 3 k-points centred on Γ, Gaussian smearing of 0.15 eV extrapolated to zero, and a dipole correction. Spin is collinear, with a free moment. Each site and saddle is converged to 0.03 eV/Å on DFT's own forces, and each saddle's DFT curvature along its path is negative or nearly zero, unless a doubt says otherwise. Forces had an SCF tolerance of 1e-6 eV an atom, which is looser than the default. Each energy had the default, and the program's search for lower electronic states. In a magnetic slab that search keeps the order of the slab's moments.", "r²SCAN+rVV10": "Converged in the same way at its own lattice constant (-0.2%), with a cutoff of 510 eV. Its points began at RPBE's, and it had no search of its own for other sites or paths.", "search": "The learned potential PET-OMat-S v1.0.0, corrected to this case's 11 RPBE points, proposed the structures. From 6 unlike places it found 1 site and traced 2 paths between sites, and 4 exchanges with one surface atom, of which DFT followed the lowest if it came within about 0.6 eV of the hops. Every energy here is DFT's, but which sites a saddle joins, and the stability of each point in other directions, rest on that corrected potential. An exchange that DFT didn't follow can still end far below the adatom's lowest site.", "left_out": "The energies have no zero-point or thermal part, and no spin–orbit coupling. The cell is neutral, and the surface has no defects but those named."}, "known_errors": ["Against 87 measured barriers on flat faces, mostly of metals, r²SCAN+rVV10's median error is 26% (0.08 eV), more often too high than too low, which misses our mark of 20%. Between cases that share an adatom or a substrate and differ by over 0.1 eV, it has the right order in 169 of 186 pairs, with a mean error of 47% of the mean difference. The measurements have errors too, and those of different laboratories sometimes differ severalfold. On the 67 that all three have, the median errors are 25% in r²SCAN+rVV10, 26% in PBEsol and 19% in RPBE.", "Against 26 measured adsorption energies of metal atoms, nearly all on metals, r²SCAN+rVV10's median error is 26% (0.53 eV; always guessing the measured median gives 15%), and it binds too strongly in 21. That misses our mark of 10%.", "A harder search from other starts, begun on another potential, was made for 24 random cases of this sort. It changed none of 31 barriers by over 0.03 eV, and 2 more had a value in only one of the searches. Rearranged structures are only met by chance, and it met one over 0.1 eV below the usual search's lowest in 1 of those cases. In one its lowest site was 1.6 eV (20%) higher.", "In 15 random cases on flat metals, two more layers with a finer k-mesh and more vacuum changed barriers by a mean of 0.01 eV (2% of their mean size) and at most 0.03 eV, and adsorption energies by a mean of 0.04 eV (1% or less of their mean size) and at most 0.14 eV. In 1 case the larger cell gave no barrier. In one more the two cells' lowest sites were unlike structures, 2.8 eV apart.", "In 11 random cases on flat metals, a wider cell changed barriers by a mean of 0.01 eV (3% of their mean size) and at most 0.07 eV, and adsorption energies by a mean of 0.04 eV (1% of their mean size) and at most 0.11 eV. In one more the two cells' lowest sites were unlike structures, 1.1 eV apart."], "meanings": "An adsorption energy is from the clean slab and the free atom, and is negative where the atom binds. A barrier for hopping is the highest saddle on the lowest route that was found from the adatom's lowest site to a copy of it, less that site's energy. A structure counts as rearranged, and not as a site, if an atom of the slab has left its place, or if the adatom lies over 2 Å below where it would touch the slab from above (by covalent radii).", "energies_eV": {"barrier for hopping, in the easiest direction": {"RPBE": 0.149, "r²SCAN+rVV10": 0.196}, "adsorption energy": {"RPBE": -2.296, "r²SCAN+rVV10": -3.172}}, "rates_per_second": {"about": "At 25, 100, 250 and 400 °C, for crossing one copy of that saddle from the site that its barrier counts from, by transition-state theory with no tunnelling or recrossing. Every method takes RPBE's prefactors, which treat the adatom alone, on a held slab, as a quantum harmonic oscillator. The prefactors haven't been checked against measurements, and an error of 0.1 eV in a barrier changes a rate 49-fold at 25 °C and 5.6-fold at 400 °C.", "hopping, in the easiest direction": {"prefactor": "1.1e12, 1.1e12, 1.1e12, 1.1e12 (from vibrations of 1.0, 1.9 and 3.5 THz at the site, and 1.7 and 3.6 THz across the saddle)", "note": "The barrier is under 3 kT from 400 °C in RPBE. The motion is then no longer by separate hops, and the rate is only a scale.", "RPBE": "3.3e9, 1.1e10, 4.0e10, 8.3e10", "r²SCAN+rVV10": "5.3e8, 2.5e9, 1.4e10, 3.7e10"}}, "routes_in_RPBE": {"barrier for hopping, in the easiest direction": "Routes of this height span the whole plane. On the corrected potential one of them has 1 move, of 2.5 Å, and advances by (0.8, -2.3) Å."}, "sites_and_saddles_in_RPBE": {"lowest site": {"place": "a long bridge (the lattice's own site)", "nearest_neighbours_A": "2 Fe at 2.64, 2 Fe at 2.89", "height_over_the_clean_slab's_outermost_atom_A": 2.14, "most_displaced_atom_of_the_slab": "Fe, by 0.08 Å", "adatom's_Bader_charge_e": -0.12, "adatom's_Hirshfeld_moment_muB_along_the_top_layer's": 0.04, "change_in_the_work_function_eV": -0.31, "atoms_around_the_adatom_A": "Ag 0.00 0.00 0.00; Fe 0.87 1.22 -2.18; Fe -0.86 -1.23 -2.17; Fe -1.62 1.15 -2.10; Fe 1.63 -1.15 -2.10; Fe 0.01 3.51 -2.12; Fe -3.31 -1.18 -2.12; Fe 3.32 1.18 -2.12; Fe 0.00 -3.52 -2.12; Fe 0.00 0.00 -4.17"}, "saddle of the hop": {"energy_over_the_lowest_site_eV": 0.149, "place": "a short bridge", "nearest_neighbours_A": "1 Fe at 2.60, 1 Fe at 2.61", "height_over_the_clean_slab's_outermost_atom_A": 2.21, "most_displaced_atom_of_the_slab": "Fe, by 0.07 Å", "adatom's_Bader_charge_e": -0.09, "adatom's_Hirshfeld_moment_muB_along_the_top_layer's": 0.01, "change_in_the_work_function_eV": -0.32, "adatom's_rough_share_of_the_motion_along_the_path": 0.98, "atoms_around_the_adatom_A": "Ag 0.00 0.00 0.00; Fe -1.26 0.00 -2.28; Fe 1.27 0.00 -2.28; Fe -0.42 -2.32 -2.16; Fe 0.42 2.32 -2.16; Fe -2.06 2.33 -2.19; Fe 2.07 -2.33 -2.19"}}, "clean_surface": {"work_function_eV": {"RPBE": 4.62, "r²SCAN+rVV10": 4.99}, "top_layer's_d_band_centre_from_the_Fermi_level_eV": {"RPBE": {"Fe": -0.7}}, "largest_Hirshfeld_moment_of_an_atom_muB": {"RPBE": 2.73, "r²SCAN+rVV10": 2.88}}, "free_atom": {"moment_muB": {"RPBE": 1.0, "r²SCAN+rVV10": 1.0}}, "run_times": ["r²SCAN+rVV10 relaxation of a bulk metal in the DFT code (1 atoms): 10 s on 8 vCPUs (AMD EPYC).", "r²SCAN+rVV10 relaxation of a clean slab (64 atoms): 313 s on 16 vCPUs (AMD EPYC).", "RPBE relaxation of a bulk metal in the DFT code (1 atoms): 7 s on 8 vCPUs (AMD EPYC).", "RPBE relaxation of a clean slab, 2 runs (64 atoms): 170 to 349 s each on 16 vCPUs (Intel Xeon).", "search for sites and paths on the learned potential PET-OMat-S v1.0.0 (65 atoms): 99 s on 8 vCPUs (Intel Xeon).", "RPBE single points that steer the search in the DFT code, 3 runs (65 atoms): 13 to 20 s each on one H100.", "search for sites and paths on the learned potential PET-OMat-S v1.0.0, corrected to the DFT points so far, 2 runs (65 atoms): 98 to 249 s each on 8 vCPUs (AMD EPYC, Intel Xeon).", "RPBE points that settle a minimum, and its search for lower states, in the DFT code (65 atoms): 54 s on one H100.", "RPBE points that settle a saddle, and its search for lower states, in the DFT code (65 atoms): 46 s on one H100.", "RPBE single point of a clean slab, with the search for lower states, in the DFT code (64 atoms): 142 s on 16 vCPUs (AMD EPYC).", "RPBE states of a free atom in the DFT code (1 atoms): 10 s on 8 vCPUs (AMD EPYC).", "RPBE single points for the adatom's vibrations in the DFT code, 2 runs (65 atoms): 28 to 34 s each on one H100.", "r²SCAN+rVV10 single point of a clean slab, with the search for lower states, in the DFT code (64 atoms): 958 s on 16 vCPUs (Intel Xeon).", "r²SCAN+rVV10 states of a free atom in the DFT code (1 atoms): 31 s on 8 vCPUs (AMD EPYC).", "r²SCAN+rVV10 points that settle a minimum, and its search for lower states, in the DFT code (65 atoms): 47 s on one H100.", "r²SCAN+rVV10 points that settle a saddle, and its search for lower states, in the DFT code (65 atoms): 61 s on one H100."]}